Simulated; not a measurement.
{"formula": "Pu2Si2O7", "space_group": "C2/m", "property": "effective masses", "method": {"name": "r²SCAN without spin–orbit coupling or phonons, as the bare bands' conductivity masses, averaged over each edge's carriers at 300 K", "program": "The DFT code and BoltzTraP2 26.3.1"}, "notes": ["A carrier's mass is the harmonic mean over directions.", "The distance to the next band is the least at one k-point, among the states within 0.1 eV of the edge.", "The moments are held in their order, which a real crystal may have lost at 300 K. Another order, even of nearly the same energy, can halve or double a heavy mass.", "Values are capped at 50 mₑ. A heavier mass is only rough, and the interpolation's noise can make it far too light.", "In reality an actinide's 5f bands are much changed by spin–orbit coupling and by correlation, which are left out, so the figures for any edge that is made of them are only a rough guide.", "The remaining notes are on the crystal's structure and ground state.", "A partly filled 5f shell has several states in r²SCAN, and a calculation can end in one that is up to 0.1 eV per atom above the lowest, with another gap and another ranking of the magnetic orders.", "r²SCAN puts the filled 5f levels of plutonium too high and the empty ones too low, so the real gap may be much wider than r²SCAN's, as it was by 1.5 to 2 eV in our tests of three dioxides.", "With spin–orbit coupling a gap in r²SCAN is usually too narrow, so it needn't be nearer the real one than the gap without.", "r²SCAN can choose the wrong magnetic order, or give one to a crystal that really has none."], "caution": "Some of these results are doubtful; see the notes after them.", "structure": {"cell": {"a": 7.195, "b": 9.232, "c": 4.75, "beta": 100.8}, "sites": [["Pu", "4g", 0, 0.3044, 0], ["Si", "4i", 0.2116, 0, 0.4178], ["O", "2c", 0, 0, 0.5], ["O", "4i", 0.3652, 0, 0.7165], ["O", "8j", 0.235, 0.1452, 0.2326]], "relaxed_in": "r²SCAN", "starting_structure": "a calculated one from the Alexandria database"}, "values": {"electron_mass_mₑ": 25, "electron_masses_by_direction_mₑ": {"along b": 11, "at 24° from [101]": 39, "along [10−1]": "over 50"}, "electron_density_of_states_mass_mₑ": 17, "effective_density_of_conduction_states_at_300_K_per_cm3": 1.7e+21, "distance_to_the_next_conduction_band_of_its_spin_eV": 0.05, "hole_mass_mₑ": "over 50", "hole_masses_by_direction_mₑ": {"along b": "over 50", "at 14° from the normal to the bc plane": "over 50", "at 14° from c": "over 50"}, "hole_density_of_states_mass_mₑ": 34, "effective_density_of_valence_states_at_300_K_per_cm3": 5e+21, "distance_to_the_next_valence_band_of_its_spin_eV": 0.04}, "ground_state": {"method": "r²SCAN", "program": "dft", "energy_above_hull_meV_per_atom": 29, "magnetic_order": "antiferromagnetic", "kind_of_order_is_decided_in_this_method": false}, "notes_on_the_results": {"notes": ["Electrons: 10.7 mₑ along b, 39.2 at 24° from [101] and 390 along [10−1], with a harmonic mean of 24.7. Their density-of-states mass, with all bands and valleys, is 16.8 mₑ. At the edge's own wavevector, the next band of its spin lies 0.09 eV higher. Among the states within 0.1 eV of the edge, that vertical distance falls to about 0.05 eV.", "Holes: 550 mₑ along b, 560 at 14° from the normal to the bc plane and 730 at 14° from c, with a harmonic mean of 600. Their density-of-states mass, with all bands and valleys, is 33.9 mₑ. At the edge's own wavevector, the next band of its spin lies 0.05 eV lower. Among the states within 0.1 eV of the edge, that vertical distance falls to about 0.04 eV.", "The gap of these bands, 0.99 eV, is well under HSE06's, 3.42, so their edges may be other states than the real ones, or have other shapes.", "The magnetic cell is twice as large as the crystal's primitive cell. That folds the bands, so the next band can be the same one, brought from another wavevector.", "The remaining notes are on the crystal's structure and ground state.", "The crystal lies 29 meV per atom above another structure of this formula, one built by analogy in space group P2_1/m.", "The ground state's moments on plutonium are the spins alone, without the orbital moments that spin–orbit coupling brings. The real moments on plutonium, and their order, may be quite different, or they may vanish.", "The magnetic order is undecided, since the lowest states are too close to rank with confidence.", "The gap depends on the order: in r²SCAN and on the same k-points, another state, with a net moment of 10.0 μB per formula unit, has a gap that is 0.16 eV narrower."], "on_the_method": {"known_error": "We have no test on magnets or on bands as narrow as its electrons' and holes', whose masses depend strongly on the functional, and whose real carriers often hop as small polarons."}}, "run_times": {"this_property": ["r²SCAN single point with band energies, 5 runs (22 atoms, 128 k-points, spin-polarised): from 76 s (bands at 1 k-point) to 3.1 min (bands at 320 k-points) on 16 vCPUs (Intel Xeon), summing to 10 min.", "BoltzTraP2, band interpolation and Boltzmann transport (22 atoms, 18 bands, 146 irreducible k-points): 6 s on 4 vCPUs (AMD EPYC).", "Together these used 2.8 vCPU-hours."]}}